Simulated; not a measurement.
{"formula": "Fe(H2PO4)3", "space_group": "R-3c", "property": "altermagnetism and spin splitting", "method": {"name": "r²SCAN+U (U = 2.5 eV on Fe)", "program": "dft", "known_error": "Its classing of a given order agreed with a second analysis for all 137 antiferromagnets in our tests, and r²SCAN overstated the largest splitting by 40% in the one metal that we set against photoemission (Yang et al., arXiv:2405.12575)."}, "notes": ["In the calculated order, spins are opposed in all of the Fe–Fe pairs at 6.46 Å and in none at 9.04 Å. The real crystal's pattern can be another.", "A mean splitting is over a k-mesh with points where symmetry allows no splitting, which in our tests made it typically 5% too low, and can hide most of a small one.", "The remaining notes are on the crystal's structure and ground state.", "In our tests on oxides, the gap in r²SCAN with a U missed measured ones by 0.5 eV on average, and was about as often too wide as too narrow.", "r²SCAN+U can choose the wrong magnetic order, or give one to a crystal that really has none."], "caution": "The crystal's structure or ground state is in some doubt; see the notes after the results.", "structure": {"cell": {"a": 9.043, "c": 22.833}, "sites": [["Fe", "6b", 0, 0, 0], ["H", "36f", 0.1398, 0.2626, 0.386], ["P", "18e", 0.4537, 0, 0.25], ["O", "36f", 0.0634, 0.4235, 0.5369], ["O", "36f", 0.0546, 0.2017, 0.0516]], "relaxed_in": "r²SCAN+U (U = 2.5 eV on Fe)", "starting_structure": "a calculated one from the Materials Project"}, "values": {"is_altermagnet": true, "largest_spin_moment_within_a_sphere_μB": 4.1, "wave_type": "g", "mean_splitting_in_the_top_1_eV_of_filled_states_eV": 0.003, "mean_splitting_in_the_bottom_1_eV_of_empty_states_eV": 0.0, "largest_splitting_in_those_filled_states_eV": 0.032, "is_clearly_below_other_sorts_of_order": true, "best_other_order_less_best_altermagnet_meV_per_magnetic_atom": 8.2}, "ground_state": {"method": "r²SCAN+U", "program": "dft", "energy_above_hull_meV_per_atom": 22, "magnetic_order": "antiferromagnetic"}, "notes_on_the_results": {"notes": ["It is an altermagnet, of g-wave type. No translation or inversion takes one spin's atoms to the other's, but a twofold rotation does. So the two spins' bands are split, with a sign that changes across four surfaces through Γ. Of the orders that were searched, the best that isn't an altermagnet lies 8.2 meV per Fe higher. That compares the best order of each sort on the structure and k-points of the search's rougher runs, and so leaves out what each gains by relaxing. An order that alternates from cell to cell is no altermagnet. For each of the 3 distinct ways to double the cell, the one that is most like this order was also run, with no atom moved from this order's own relaxed structure. The lowest of those, which alternates across the (012) planes, lies 8.2 meV per Fe higher. The energy that is given for the best other order counts the lowest of the doubled cells too.", "The splittings leave out spin–orbit coupling, and are between each band and the same band of the other spin at its k-point. The largest splitting found in the top 1 eV of the filled states is 0.032 eV, between −0.61 and −0.58 eV from the valence top, at a point near k = (0.2, 0.3, 0.5). Bands are paired in order of energy, which understates a splitting where they cross. Here k is in the reciprocal axes of the conventional cell.", "The remaining notes are on the crystal's structure and ground state.", "The crystal's relaxation moved far from the starting structure."]}, "run_times": {"this_property": ["r²SCAN+U single point, 4 runs (spin-polarised): from 24 s (44 atoms, 4×4×4 k-mesh) to 73 s (88 atoms, 32 k-points) on 16 vCPUs (AMD EPYC), summing to 3.0 min."]}}